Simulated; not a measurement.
{"formula": "ZnAl2Se3S", "space_group": "P1", "property": "Seebeck coefficient against doping and temperature", "of": {"carriers": "holes"}, "method": {"name": "Boltzmann equation at a constant relaxation time, on r²SCAN's bands with spin–orbit coupling", "program": "The DFT code and BoltzTraP2 26.3.1", "known_error": "In our only tests with gaps over 1 eV in r²SCAN, on three oxides and TiCoSb, whose gaps reach 2.2 eV, it fell short of all 14 measured coefficients, typically by a third."}, "notes": ["BoltzTraP2 interpolated the bands from 654 k-points that symmetry leaves distinct, and misses further points near the edges by about 1 meV.", "Each mass is that of one parabolic band with as many holes and the same conductivity or Seebeck coefficient.", "The values without an axis are for grains of all orientations side by side. In so low a symmetry the axes are the conductivity's principal ones, which are found anew at each doping and temperature.", "While one sign of carrier conducts, the coefficient depends on how the relaxation time changes with energy, and not on its length. The second set of values has scattering in proportion to the density of states, which in doped crystals missed measurements by more, nearly always falling short, and sometimes had the wrong sign.", "Doping only moves the Fermi level in the static crystal's bands, which is crude at 10²¹ per cm³. Phonon drag and polarons are left out, and whether the crystal can be so doped or so heated isn't calculated.", "The remaining notes are on the crystal's structure and ground state.", "The gap in r²SCAN is typically 20 to 30% too narrow, by our tests."], "caution": "Some of these results are doubtful; see the notes after them.", "structure": {"cell": {"a": 5.504, "b": 5.517, "c": 6.625, "alpha": 114.62, "beta": 113.78, "gamma": 90.62}, "sites": [["Zn", "1a", 0, 0, 0], ["Al", "1a", 0.5109, 0.5101, 0.9999], ["Al", "1a", 0.7537, 0.2659, 0.5098], ["Se", "1a", 0.1349, 0.1237, 0.7368], ["Se", "1a", 0.3843, 0.8765, 0.2668], ["Se", "1a", 0.8911, 0.4033, 0.2669], ["S", "1a", 0.63, 0.6201, 0.7523]], "relaxed_in": "r²SCAN", "starting_structure": "a calculated one from the Open Quantum Materials Database"}, "values": {"net_doping_per_cm3": [1e+18, 1e+19, 1e+20, 1e+21], "seebeck_coefficient_microvolt_per_K": {"300 K": [638, 442, 261, 109], "600 K": [749, 551, 355, 169], "900 K": [795, 596, 398, 204]}, "seebeck_coefficient_with_scattering_by_density_of_states_microvolt_per_K": {"300 K": [489, 294, 130, 53], "600 K": [644, 446, 256, 103], "900 K": [722, 524, 329, 153]}, "seebeck_coefficient_by_axis_microvolt_per_K": {"best conducting": {"300 K": [640, 444, 262, 102], "600 K": [740, 542, 345, 156], "900 K": [782, 584, 386, 192]}, "second": {"300 K": [631, 435, 256, 116], "600 K": [756, 558, 362, 179], "900 K": [802, 604, 406, 212]}, "third": {"300 K": [657, 461, 277, 130], "600 K": [774, 576, 380, 193], "900 K": [824, 626, 428, 234]}}, "conductivity_over_relaxation_time_1e18_per_ohm_m_s": {"300 K": [0.023, 0.22, 2.1, 18], "600 K": [0.017, 0.17, 1.7, 15], "900 K": [0.013, 0.13, 1.3, 12]}, "conductivity_over_relaxation_time_by_axis_1e18_per_ohm_m_s": {"best conducting": {"300 K": [0.037, 0.37, 3.6, 30], "600 K": [0.027, 0.27, 2.6, 23], "900 K": [0.02, 0.2, 2.0, 18]}, "second": {"300 K": [0.025, 0.25, 2.3, 19], "600 K": [0.018, 0.18, 1.8, 16], "900 K": [0.015, 0.15, 1.5, 14]}, "third": {"300 K": [0.0057, 0.057, 0.55, 5.3], "600 K": [0.0051, 0.051, 0.5, 4.8], "900 K": [0.0045, 0.045, 0.45, 4.4]}}, "fermi_level_below_the_valence_band_top_eV": {"300 K": [-0.11, -0.05, 0.01, 0.11], "600 K": [-0.31, -0.19, -0.07, 0.07], "900 K": [-0.53, -0.35, -0.17, 0.02]}, "conductivity_mass_in_electron_masses": {"300 K": [1.2, 1.3, 1.3, 1.6], "600 K": [1.7, 1.7, 1.7, 1.9], "900 K": [2.1, 2.1, 2.1, 2.3]}, "seebeck_mass_in_electron_masses": {"300 K": [3.1, 3.1, 3.5, 4.0], "600 K": [3.6, 3.6, 3.7, 3.6], "900 K": [3.4, 3.4, 3.4, 3.3]}, "highest_power_factor_over_relaxation_time_1e10_W_per_m_K2_s": {"300 K": 23, "600 K": 42, "900 K": 50}, "doping_at_that_power_factor_per_cm3": {"300 K": 6e+20, "600 K": 1e+21, "900 K": 1e+21}, "seebeck_coefficient_at_that_power_factor_microvolt_per_K": {"300 K": 138, "600 K": 172, "900 K": 204}, "gap_of_these_bands_eV": 2.93}, "ground_state": {"method": "r²SCAN", "program": "dft", "energy_above_hull_meV_per_atom": 6, "magnetic_order": "none"}, "notes_on_the_results": {"notes": ["The bands have a gap of 2.93 eV, against a gap of 2.97 eV without spin–orbit coupling.", "Within 0.3 eV of their top, the valence bands have maxima at Γ (one valley), at the zone-boundary point k = (0.5, −0.5, 0) (one valley, 0.03 eV lower), at Γ (one valley, 0.08 eV lower), at the zone-boundary point k = (0.5, 0.5, −0.5) (one valley, in one spin–orbit branch, 0.13 eV lower) and further off at other points. Here k is in the reciprocal axes of the conventional cell. Valleys with a barrier of under 15 meV between them count as one. Where the coupling parts the spins, a valley that is named for a point may lie beside it.", "The highest power factor is sought among the dopings of 10¹⁷ to 10²¹ per cm³ that give the coefficient the carriers' own sign, and leave the Fermi level within 0.5 eV of the gap. At 900 K it is still rising at one of those limits."]}, "run_times": {"this_property": ["r²SCAN+SOC single point with band energies, 3 runs (7 atoms, 4×4×4 k-mesh): from 34 s (bands at 148 k-points) to 42 s (bands at 297 k-points) on 16 vCPUs (AMD EPYC), summing to 1.9 min.", "BoltzTraP2, band interpolation and Boltzmann transport (7 atoms, 16 bands, 654 irreducible k-points): 15 s on 4 vCPUs (AMD EPYC).", "BoltzTraP2, band interpolation and search for valleys (7 atoms, 16 bands, 654 irreducible k-points): 11 s on 4 vCPUs (AMD EPYC).", "Together these used 32 vCPU-minutes."]}}